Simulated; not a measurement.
{"defect": "a vacancy of O", "place": "5.3 Å from the electrode's outer plane at interface 2, in the amorphous HfO₂", "stack": "amorphous HfO₂ between Ti₃AlC(001) electrodes", "series": ["A vacancy of O, in a stack of amorphous HfO₂ between Ti₃AlC(001) electrodes, by its depth"], "model": "The clean cell has 285 atoms and an area of 139 Å², with sides of 11.8 and 11.8 Å. It repeats the electrode and the oxide with no vacuum, so it's a shorted capacitor with two interfaces, whose outer planes of metal are 18.5 Å apart. The electrode is 5 atomic planes of cubic antiperovskite Ti₃AlC(001), ending in its planes of Ti and Al, as a stand-in for TiAlC. It has r²SCAN's lattice. The oxide has its exact formula, with no further oxygen for the electrode. So thin a glass lies partly in layers along the electrodes. The learned potential PET-MAD melted the oxide and cooled it over 19 ps to its bulk's density, with springs that kept the electrode whole and the layers from mixing. r²SCAN took the lowest of 3 such stacks, tried 14 local disturbances on it (none of the last round lowered it by over 0.06 eV), and relaxed its atoms and period. It is one model, and a real interface has many structures. A barrier comes from a straight line through the oxide's inner potentials, extended towards the metal, though in a glass they can bend. ", "method": "Plane-wave PAW DFT, with waves that fade out about a cutoff of 510 eV and end at 561, a shifted 2×2×1 k-mesh and 0.2 eV of Gaussian smearing, extrapolated to none. The meta-GGA r²SCAN and the screened hybrid HSE06 each relaxed all the atoms, and the meta-GGA LAK is a single point on r²SCAN's structures. Each functional's last run had a search for lower electronic states, and a free spin unless a note says otherwise. A hybrid gives the oxide the widest gap of these, and is the least suited to the metal. The learned potential PET-MAD relaxed 15 starts at this site. r²SCAN relaxed 3 of the resulting forms and the unrelaxed site, and then the lowest with its ions moved as for a higher and a lower charge. HSE06 began from r²SCAN's lowest, from any near rival of another charge, from the unrelaxed site, and with those moves if a level lay near the Fermi level. Before r²SCAN's lowest form was chosen, another learned potential relaxed 64 distortions of the best so far, and r²SCAN relaxed 2 of the new forms that it gave. The lattice is the clean stack's. Every formation energy includes r²SCAN's step to a 4×4×1 mesh, which is −0.00 eV. The oxide's band edges are its bulk's in the same functional, lined up by the potential at its inner atoms. A glass's lie in the tails of its bands. The cell is neutral, so any charge on the defect comes from the electrodes, whose Fermi level sets it. Every value is for this cell's 7.2 × 10¹³ defects per cm², with no correction to a lone defect. Inside the oxide that density favours smaller charges, lowers a positive defect's levels and raises a negative one's. No value has vibrations or temperature.", "known_errors": "Against 10 measured barriers for electrons, in stacks with stoichiometric interfaces, HSE06 was 1.34 eV off on average (42% of their size), mostly too low. That failed our check, as it did no better between like cases than predicting no change. Against 8 measured barriers for electrons, in stacks with oxidised interfaces, HSE06 was 0.80 eV off on average (25% of their size), mostly too low. That failed our check, as it did no better between like cases than predicting no change. A defect's shift of the barrier had the measured sign in 9 of 9 cases in HSE06, as a median over sites, though 7 of those medians were under 0.1 eV. No formation energy or size of a shift was checked. Where this model's barriers differ from a real gate's, a defect inside the oxide can take another charge there, and its energy differs by about its charge times that. In r²SCAN, doubling the cell's area (at one k-point) lowered the formation energies of charged defects inside the oxide by 0.07 to 0.21 eV in HfO₂ (four cases, averaging 3.5% of their mean size) and by 0.4 to 0.5 eV in SiO₂ (three, 23%). It moved two in amorphous Al₂O₃ by −0.1 and +0.7 eV, the second of which had rebuilt the small cell's glass, and two at an interface by up to 0.06 eV. A harder search, from other random starts, agreed within 0.02 eV in 22 of 23 sampled cases, and lowered one O vacancy in a glass by 1.4 eV (23%). Both used only PET-MAD. Further starts from another learned potential lowered 5 of 50 cases by over 0.1 eV, by a median of 0.4 eV (19%) and up to 4.8, and the method says whether this case had those. No search annealed, so a lower form can still be missed, above all in a glass.", "notes": ["In r²SCAN the oxide's inner atoms hold a little charge at the Fermi level, in the tails of the electrode's states or in states of their own.", "With a free spin HSE06 makes a false magnet of this electrode (0.10 μB on its average atom), so its values here have no spin."], "conventions": "A formation energy exchanges atoms with O₂ molecules. Edges and peaks count from the Fermi level, and the near atoms' places from the defect, with z rising through the oxide from interface 1 to 2. The barrier runs from the Fermi level to the oxide's conduction edge, and HSE06's is for its own relaxed stack. The bands' shift fades towards a far electrode because the two are shorted. A peak is one in the density of Kohn–Sham states on the oxide's atoms near the defect, between −5 and +2.8 eV, and isn't a charge transition level. An orbital of both spins that lay wholly on those atoms would count as two states. The defect's charge state counts from the clean site, and is inferred from the count of electrons, the spin and the electrode's gain of Bader electrons, where those agree. Other charge states are given if they were found within 0.7 eV in r²SCAN, or 0.35 in HSE06. The electrode's gain is a tenth to four fifths of the charge, since the oxide's polarisation offsets part of it, and its outer layer can take part. The energy of moving this site's O atom elsewhere is the vacancy's formation energy plus that of the O in its new place, in a separate cell with r²SCAN's structure, so the two don't interact. A negative scavenging energy means that the electrode's interior would take it. An O that is added at the interface often takes another's site and pushes that one along it or into the oxide, so its energy depends on this model's structure.", "the_site_in_the_clean_stack_in_r²SCAN": [{"atom": "O178", "bonds_angstrom": ["Hf 2.15", "Hf 2.19", "Hf 2.26", "Hf 2.27"], "bader_charge": -1.41}], "formation_energy_eV": {"HSE06": 6.61, "LAK": 6.85, "r²SCAN": 6.92}, "inferred_charge_state": {"HSE06": "0", "LAK": "0", "r²SCAN": "0"}, "scavenging_energies_eV": {"between the electrode's inner atoms": {"HSE06": 2.39, "LAK": 2.79, "r²SCAN": 2.55}, "in a vacancy of C that the electrode already has": {"HSE06": 1.04, "LAK": 1.39, "r²SCAN": 1.06}}, "moving_its_O_to_the_nearer_interface_eV": {"HSE06": 1.33, "LAK": 1.4, "r²SCAN": 1.43}, "electron_barrier_of_the_clean_interface_eV": {"HSE06": 0.93, "LAK": 0.63, "r²SCAN": 0.61}, "agreement_of_the_functionals": {"formation_energy": "the same sign in all, with a spread of 0.31 eV, or 5% of its mean size"}, "relaxed_structure": {"HSE06": {"bonds_angstrom": {"Hf120": {"O277": 1.95, "O162": 1.96, "O253": 2.05, "O124": 2.09}, "Hf261": {"O278": 2.06, "O105": 2.1, "O124": 2.14, "O272": 2.16, "O176": 2.18, "O136": 2.21}, "Hf143": {"O180": 1.95, "O205": 2.02, "O151": 2.16, "O162": 2.16, "O160": 2.18}, "Hf187": {"O219": 1.91, "O278": 1.99, "O235": 2.0, "O104": 2.08}}, "distances_across_the_vacancy_angstrom": {"Hf120–Hf143": {"now": 3.29, "clean": 3.27}, "Hf120–Hf261": {"now": 3.29, "clean": 3.3}, "Hf261–Hf187": {"now": 3.37, "clean": 3.3}, "Hf143–Hf187": {"now": 3.73, "clean": 3.69}, "Hf261–Hf143": {"now": 3.99, "clean": 4.01}, "Hf120–Hf187": {"now": 4.17, "clean": 4.09}}, "largest_move_of_a_host_atom_angstrom": {"within 5 Å": 0.15, "beyond": 0.06}, "near_atoms_angstrom": {"Hf261": [-2.0, 0.38, -0.74], "Hf120": [-0.03, -2.18, -0.08], "Hf143": [0.76, 0.12, 2.14], "Hf187": [1.08, 1.67, -1.24], "O278": [-0.64, 1.16, -2.08], "O151": [-1.24, 0.95, 2.22], "O162": [0.87, -1.99, 1.65], "O124": [-1.98, -1.75, -0.72], "O136": [-1.59, 2.42, 0.0], "O277": [1.2, -2.13, -1.59], "O160": [2.72, 0.16, 1.2], "O235": [1.68, 2.53, 0.47], "O219": [2.2, 0.61, -2.36], "O272": [-3.39, -0.22, 0.8], "O176": [-2.67, -0.13, -2.74], "O205": [1.64, 1.61, 3.18], "O161": [-0.69, -1.76, -3.44], "O180": [0.67, -0.59, 3.95], "O105": [-3.57, 1.65, -1.28], "O253": [-0.33, -4.07, -0.81], "O104": [1.08, 3.58, -2.05]}}, "r²SCAN": {"bonds_angstrom": {"Hf120": {"O277": 1.95, "O162": 1.96, "O253": 2.05, "O124": 2.09}, "Hf261": {"O278": 2.06, "O105": 2.11, "O124": 2.14, "O272": 2.15, "O176": 2.17, "O136": 2.22}, "Hf143": {"O180": 1.95, "O205": 2.03, "O151": 2.15, "O162": 2.17, "O160": 2.18}, "Hf187": {"O219": 1.92, "O278": 1.98, "O235": 2.0, "O104": 2.07}}, "distances_across_the_vacancy_angstrom": {"Hf120–Hf143": {"now": 3.28, "clean": 3.28}, "Hf261–Hf187": {"now": 3.37, "clean": 3.29}, "Hf120–Hf261": {"now": 3.29, "clean": 3.3}, "Hf143–Hf187": {"now": 3.69, "clean": 3.67}, "Hf261–Hf143": {"now": 3.97, "clean": 4.01}, "Hf120–Hf187": {"now": 4.17, "clean": 4.09}}, "largest_move_of_a_host_atom_angstrom": {"within 5 Å": 0.18, "beyond": 0.08}}}, "other_minima_without_the_electronic_search": {"HSE06": [{"eV_higher": 0.06}], "r²SCAN": [{"eV_higher": 0.04}, {"eV_higher": 0.25}]}, "electrons": {"HSE06": {"oxide_edges_nearest_the_defect_in_the_clean_stack_eV": {"valence": -4.56, "conduction": 1.0}, "those_edges_as_the_layer_of_defects_shifts_them_eV": {"valence": -4.56, "conduction": 1.0}, "peaks_that_it_adds_in_that_gap": [{"eV": -1.9, "state": "filled", "states_on_the_near_atoms": 1.6, "mostly_on": ["Hf120", "Hf261", "Hf143", "Hf187"]}, {"eV": 0.94, "state": "empty", "states_on_the_near_atoms": 2.1, "mostly_on": ["Hf120", "Hf261", "Hf187"]}], "bader_electrons_gained_by_the_electrode": 0.01, "bader_charges": {"Hf120": 2.0, "Hf261": 2.47, "Hf143": 2.52, "Hf187": 2.56}, "their_changes_from_the_clean_stack": {"Hf120": -0.68, "Hf261": -0.29, "Hf143": -0.19, "Hf187": -0.17}, "shift_of_the_oxide's_bands_eV_by_distance_from_that_interface": {"4 Å": 0.0, "8 Å": 0.01, "10 Å": 0.01, "13 Å": 0.01, "15 Å": 0.0}}, "LAK": {"oxide_edges_nearest_the_defect_in_the_clean_stack_eV": {"valence": -3.88, "conduction": 0.7}, "those_edges_as_the_layer_of_defects_shifts_them_eV": {"valence": -3.89, "conduction": 0.7}, "peaks_that_it_adds_in_that_gap": [{"eV": -1.7, "state": "filled", "states_on_the_near_atoms": 1.6, "mostly_on": ["Hf120", "Hf261", "Hf143", "Hf187"]}], "bader_electrons_gained_by_the_electrode": 0.01, "bader_charges": {"Hf120": 1.97, "Hf261": 2.47, "Hf143": 2.52, "Hf187": 2.56}, "their_changes_from_the_clean_stack": {"Hf120": -0.71, "Hf261": -0.3, "Hf143": -0.19, "Hf187": -0.17}, "spin_on_the_near_atoms_muB": 0.0, "shift_of_the_oxide's_bands_eV_by_distance_from_that_interface": {"4 Å": 0.0, "8 Å": 0.0, "10 Å": 0.0, "13 Å": 0.0, "15 Å": 0.0}}, "r²SCAN": {"oxide_edges_nearest_the_defect_in_the_clean_stack_eV": {"valence": -3.77, "conduction": 0.68}, "those_edges_as_the_layer_of_defects_shifts_them_eV": {"valence": -3.77, "conduction": 0.67}, "peaks_that_it_adds_in_that_gap": [{"eV": -1.52, "state": "filled", "states_on_the_near_atoms": 1.6, "mostly_on": ["Hf120", "Hf261", "Hf143", "Hf187"]}], "bader_electrons_gained_by_the_electrode": 0.01, "bader_charges": {"Hf120": 2.01, "Hf261": 2.41, "Hf143": 2.45, "Hf187": 2.5}, "their_changes_from_the_clean_stack": {"Hf120": -0.62, "Hf261": -0.31, "Hf143": -0.21, "Hf187": -0.18}, "spin_on_the_near_atoms_muB": 0.0, "shift_of_the_oxide's_bands_eV_by_distance_from_that_interface": {"4 Å": 0.0, "8 Å": 0.0, "10 Å": 0.0, "13 Å": 0.0, "15 Å": 0.0}}}, "run_times": ["search of the defect's forms with the learned potential PET-MAD, 5 runs (284 to 286 atoms): 180 to 437 s each on 16 vCPUs (AMD EPYC, Intel Xeon).", "relaxation with r²SCAN (285 atoms): 162 s on 16 vCPUs (AMD EPYC).", "single point with r²SCAN, 6 runs (284 to 286 atoms): 2,310 to 4,754 s each on 32 vCPUs (AMD EPYC, Intel Xeon).", "relaxation with r²SCAN, 20 runs (284 to 286 atoms): 930 to 3,735 s each on 32 vCPUs (AMD EPYC, AMD EPYC 9755, Intel Xeon).", "relaxation with r²SCAN, 4 runs (284 atoms): 78 to 107 s each on one H100.", "relaxations with a learned potential, and not DFT, 5 runs (284 to 286 atoms): 6 to 17 s each on one shared H100.", "single point with r²SCAN, 3 runs (284 atoms): 128 to 146 s each on one H100.", "single point with r²SCAN, 5 runs (284 to 286 atoms): 103 to 259 s each on one H200.", "single point with HSE06, 7 runs (284 to 286 atoms): 103 to 978 s each on one H200.", "relaxation with HSE06 (285 atoms): 56 s on one H200.", "relaxation with HSE06, 3 runs (284 atoms): 42 to 51 s each on one H100.", "single point with HSE06 (284 atoms): 111 s on one H100.", "single point with LAK, 5 runs (284 to 286 atoms): 2,694 to 4,637 s each on 32 vCPUs (AMD EPYC, Intel Xeon).", "single point with LAK, 2 runs (284 atoms): 139 to 155 s each on one H100.", "survey of an interstitial's places with the learned potential PET-MAD, 2 runs (286 atoms): 98 to 174 s each on 16 vCPUs (Intel Xeon).", "single point with PBEsol, 5 runs (284 to 286 atoms): 705 to 1,430 s each on 32 vCPUs (AMD EPYC, Intel Xeon)."]}